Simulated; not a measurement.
{"formula": "InNb3O9", "space_group": "P2_1", "property": "surface energy and band edges", "of": {"face": "(0 0 1)", "termination": "2 O, with In at 0.23 Å, O at 1.02 Å and O at 1.29 Å beneath it as cut"}, "method": {"name": "r²SCAN on a slab, with HSE06 for the band edges that are marked so", "program": "dft", "known_error": "In our tests on ten faces, ionisation energies were on average 0.4 eV off in HSE06 and 0.8 in r²SCAN, and up to 1.1 and 1.7 too low (MgO), and seven faces' affinities 0.3 and 0.4 eV off on average, and up to 0.9 and 1.2; the surface energy is untested."}, "notes": ["The band edges are the crystal's own, and leave out the face's states in the gap.", "The cut breaks 15.7 In–O (2.14 to 2.24 Å) and 10.5 Nb–O (2.17 to 2.23 Å) bonds per nm², for the two new faces together.", "The slab is bare and stoichiometric. A learned potential (PET-OMat) chose its cut and starting positions, from which r²SCAN relaxed it, with its middle held. A reconstruction may have been missed.", "The remaining notes are on the crystal's structure and ground state.", "In a wide-gap oxide of Ti, V, Nb, Ta, Mo or W, the gap in r²SCAN is typically 0 to 15% below the measured edge of absorption, by our tests."], "caution": "Some of these results are doubtful; see the notes after them.", "structure": {"cell": {"a": 5.095, "b": 7.496, "c": 8.265, "beta": 91.67}, "sites": [["In", "2a", 0.0255, 0, 0.4447], ["Nb", "2a", 0.0096, 0.1989, 0], ["Nb", "2a", 0.4703, 0.7595, 0.6941], ["Nb", "2a", 0.482, 0.243, 0.7011], ["O", "2a", 0.1183, 0.9743, 0.9759], ["O", "2a", 0.1535, 0.6569, 0.7815], ["O", "2a", 0.1513, 0.2956, 0.7919], ["O", "2a", 0.248, 0.2903, 0.4734], ["O", "2a", 0.2661, 0.6808, 0.4715], ["O", "2a", 0.3224, 0.2919, 0.1246], ["O", "2a", 0.3306, 0.6679, 0.1184], ["O", "2a", 0.3201, 0.988, 0.6512], ["O", "2a", 0.3877, 0.9856, 0.3156]], "relaxed_in": "r²SCAN", "starting_structure": "a calculated one from the Alexandria database", "slab": {"atoms": 78, "thickness_A": 24.8, "surface_cell": {"a": 5.09, "b": 7.5, "gamma": 90.0}}}, "values": {"surface_energy_J_per_m2": 1.0, "ionisation_energy_eV": 7.68, "electron_affinity_eV": 4.4, "ionisation_energy_hse06_eV": 8.44, "electron_affinity_hse06_eV": 4.15, "gap_at_face_eV": 2.9, "filled_surface_states_above_valence_top_eV": 0.38, "tensile_surface_stress_averaged_over_directions_N_per_m": -1.5, "outer_atoms_move_out_from_slab_middle_A": {"O": -0.16}}, "ground_state": {"method": "r²SCAN", "program": "dft", "energy_above_hull_meV_per_atom": 58, "magnetic_order": "none"}, "notes_on_the_results": {"notes": ["Relaxing forms new In–O bonds of 2.06 Å in place of severed ones.", "It moves O atoms by up to 1.3 Å, so the values are of a face that has rearranged, and may no longer end as it was cut."]}, "run_times": {"this_property": ["The learned potential PET-OMat, first guess at the structure, which DFT may not use (26 atoms): 17 s on 4 vCPUs (Intel Xeon).", "The learned potential PET-OMat, screening and relaxations of candidate slabs, 5 runs: from 5.6 min (at most 200 atoms, 1 face) to 13 min (at most 128 atoms, 13 faces) on 16 vCPUs, summing to 45 min.", "r²SCAN relaxation in a fixed cell (104 atoms, 6 k-points, cell with vacuum, 15 steps): 4.2 min on 16 vCPUs (AMD EPYC).", "r²SCAN single point (104 atoms, 6 k-points, cell with vacuum): 55 s on 16 vCPUs (AMD EPYC).", "r²SCAN single point, 4 runs (26 atoms): from 22 s (36 k-points) to 6.5 min (693 k-points) on 4 vCPUs, summing to 7.8 min.", "r²SCAN relaxation in a fixed cell, 4 runs (cell with vacuum): from 54 s (52 atoms, 12 k-points, 12 steps) to 2.8 min (156 atoms, 6 k-points, 12 steps) on 16 vCPUs (AMD EPYC), summing to 6.3 min.", "r²SCAN single point, 7 runs (cell with vacuum): from 16 s (104 atoms, 2 k-points) to 4.1 min (78 atoms, 77 k-points) on 16 vCPUs (AMD EPYC), summing to 8.0 min.", "r²SCAN single point, 2 runs: 23 s (26 atoms, 48 k-points) and 32 s (52 atoms, 6 k-points, cell with vacuum) on 4 vCPUs (AMD EPYC).", "r²SCAN single point with band energies, 2 runs (cell with vacuum): 74 s (78 atoms, 12 k-points, bands at 22 k-points) and 3.5 min (156 atoms, 6 k-points, bands at 14 k-points) on 16 vCPUs (AMD EPYC).", "r²SCAN single point with band energies, 2 runs (26 atoms, bands at 1 k-point): 11 s (16 k-points) and 14 s (24 k-points) on 4 vCPUs (AMD EPYC).", "HSE06 single point with band energies (26 atoms, 16 k-points, bands at 4 k-points): 37 s on 16 vCPUs (AMD EPYC).", "HSE06 single point, 2 runs (cell with vacuum): 61 s (52 atoms, 6 k-points) and 95 s (104 atoms, 2 k-points) on 16 vCPUs (AMD EPYC).", "Together these used 20 vCPU-hours.", "These runs were for 4 cuts of its faces together."]}}